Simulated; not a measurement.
{"formula": "FeMoO4", "space_group": "P2/c", "property": "band gap", "method": {"name": "HSE06, without phonons or spin–orbit coupling", "program": "dft", "known_error": "In our tests on 44 magnetic insulators of 3d metals, HSE06 missed the measured gap, mostly an edge of absorption, by 0.7 eV on average, and was usually too wide."}, "notes": ["Whether the gap is direct is judged in the zone of the magnetic cell, which is twice as large as the crystal's primitive cell and folds its bands.", "The remaining notes are on the crystal's structure and ground state.", "r²SCAN+U can choose the wrong magnetic order, or give one to a crystal that really has none."], "caution": "Some of these results are doubtful; see the notes after them.", "structure": {"cell": {"a": 4.75, "b": 5.691, "c": 4.95, "beta": 90.42}, "sites": [["Fe", "2e", 0, 0.1768, 0.25], ["Mo", "2f", 0.5, 0.6863, 0.25], ["O", "4g", 0.2452, 0.1237, 0.8952], ["O", "4g", 0.2872, 0.3909, 0.437]], "relaxed_in": "r²SCAN+U (U = 2.5 eV on Fe and 2.7 eV on Mo)", "starting_structure": "a calculated one from the Materials Cloud three-dimensional crystals database, as copied in the data set Massive Atomic Diversity"}, "values": {"band_gap_eV": 1.49, "gap_type": "indirect", "least_direct_gap_eV": 1.54, "sizes_of_the_largest_moments_within_atomic_spheres_μB": {"Fe": 3.43}}, "ground_state": {"method": "r²SCAN+U", "program": "dft", "energy_above_hull_meV_per_atom": 10, "band_gap_eV": 1.11, "magnetic_order": "antiferromagnetic"}, "notes_on_the_results": {"notes": ["HSE06's state is the lower of two that were found with the d or f orbitals filled differently, by 1 meV per atom."]}, "run_times": {"this_property": ["HSE06 single point with band energies, 2 runs (24 atoms, 30 k-points, bands at 2 k-points, spin-polarised): 3.0 to 8.5 min each on 16 vCPUs.", "PBEsol+U single point, 2 runs (24 atoms, 12 k-points, spin-polarised): 6 to 11 s each on 4 vCPUs (AMD EPYC).", "PBEsol+U search for the lowest filling of the orbitals (24 atoms, 12 k-points, spin-polarised, light settings): 49 s on 4 vCPUs (AMD EPYC).", "Together these used 3.1 vCPU-hours."]}}